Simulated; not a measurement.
{"formula": "Na3Cr3GeSe8", "space_group": "R-3m", "property": "effective masses", "method": {"name": "r²SCAN without spin–orbit coupling or phonons, as the bare bands' conductivity masses, averaged over each edge's carriers at 300 K", "program": "The DFT code and BoltzTraP2 26.3.1", "known_error": "We have no test on magnets, whose masses depend strongly on the functional."}, "notes": ["A carrier's mass is the harmonic mean over directions.", "The distance to the next band is the least at one k-point, among the states within 0.1 eV of the edge.", "The masses are averaged over magnetic domains.", "The moments are held in their order, which a real crystal may have lost at 300 K. Another order, even of nearly the same energy, can halve or double a heavy mass.", "The remaining notes are on the crystal's structure and ground state.", "r²SCAN can choose the wrong magnetic order, or give one to a crystal that really has none."], "caution": "Some of these results are doubtful; see the notes after them.", "values": {"electron_mass_mₑ": 0.47, "electron_masses_by_direction_mₑ": {"in the ab plane": 0.38, "along c": 0.95}, "electron_density_of_states_mass_mₑ": 0.46, "effective_density_of_conduction_states_at_300_K_per_cm3": 7.9e+18, "distance_to_the_next_conduction_band_of_its_spin_eV": 0.9, "hole_mass_mₑ": 0.98, "hole_masses_by_direction_mₑ": {"in the ab plane": 0.67, "along c": 14}, "hole_density_of_states_mass_mₑ": 1.9, "effective_density_of_valence_states_at_300_K_per_cm3": 6.4e+19, "distance_to_the_next_valence_band_of_its_spin_eV": 0.0}, "structure": {"cell": {"a": 7.415, "c": 20.76}, "sites": [["Na", "9d", 0.5, 0, 0.5], ["Cr", "9e", 0.5, 0, 0], ["Ge", "3a", 0, 0, 0], ["Se", "6c", 0, 0, 0.2658], ["Se", "18h", 0.1651, 0.8349, 0.5993]], "relaxed_in": "r²SCAN", "starting_structure": "a calculated one from the Alexandria database"}, "ground_state": {"method": "r²SCAN", "program": "dft", "energy_above_hull_meV_per_atom": 16, "magnetic_order": "antiferromagnetic"}, "notes_on_the_results": {"notes": ["The real crystal may be a metal, without these band edges.", "The magnetic cell is twice as large as the crystal's primitive cell. That folds the bands, so the next band can be the same one, brought from another wavevector.", "The remaining notes are on the crystal's structure and ground state.", "In its magnetic order, a distortion strains the crystal by up to 0.3% and shifts atoms by up to 0.02 Å, which is averaged out in the structure that is given.", "Without a U, the gap in r²SCAN of a compound with moments on an open d shell can be several times too narrow."]}, "run_times": {"this_property": ["r²SCAN single point with band energies, 6 runs (30 atoms, 160 k-points, spin-polarised): from 2.7 min (bands at 28 k-points) to 19 min (bands at 320 k-points) on 16 vCPUs (Intel Xeon), summing to 68 min.", "BoltzTraP2, band interpolation and Boltzmann transport (30 atoms, 12 bands, 709 irreducible k-points): 15 s on 4 vCPUs (AMD EPYC).", "Together these used 18 vCPU-hours."]}}